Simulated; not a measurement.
{"formula": "VGe2", "space_group": "Fddd", "property": "orbital make-up of the electronic states", "method": {"name": "r²SCAN, with Löwdin's projections of the states", "program": "our DFT code", "known_error": "In our tests on 61 crystals, our DFT code and VASP agreed within 0.05 eV on a centre and 1 point on a share nine times in ten, but another choice of orbitals often changes a share by 10 to 60% of itself, and typically moves a centre by 0.1 eV, or by 0.3 for an early metal's d and 0.7 for a metal's p."}, "notes": ["Our DFT code projects the states on free atoms' orbitals, made orthogonal by Löwdin's method, and our own script averages over energy, so counts and shares are approximate.", "A shell's centre is the mean energy of the middle 80% of its filled states, over all its element's atoms, and its marks are the means around their 10% and 90% points. Its count includes its share of the bonds, so a formally empty shell has one too.", "Energies are from the Fermi level, and states are counted down to −17 eV. A shell may have gaps between its marks, so its centre is a mean and needn't be a level. Weight in a distant band can pull a mark far out, and the centre too.", "Densities of states are of both spins, and are converged to about 5%, except beside narrow peaks and in dips. Those at the Fermi level are averaged over about 0.1 eV, so beside a steep edge they take in its tail.", "The rest of the states lies in shells that aren't named, such as most elements' outer s, or in no orbital, as between the atoms. Most metals' empty p shells aren't projected on, so their neighbours' counts and shares take in part of that weight."], "caution": "The crystal's structure or ground state is in some doubt; see the notes after the results.", "structure": {"origin_choice": 2, "cell": {"a": 5.055, "b": 8.804, "c": 16.947}, "sites": [["V", "16g", 0.125, 0.125, 0.2525], ["Ge", "16f", 0.125, 0.2934, 0.125], ["Ge", "16g", 0.125, 0.125, 0.5422]], "relaxed_in": "r²SCAN", "starting_structure": "a calculated one from the Alexandria database"}, "values": {"filled_shells": {"V 3d": {"electrons_per_atom": 4.1, "centre_eV": -1.84, "lower_mark_eV": -5.1, "upper_mark_eV": -0.5}, "Ge 4s": {"electrons_per_atom": 1.5, "centre_eV": -8.32, "lower_mark_eV": -11.3, "upper_mark_eV": -3.7}, "Ge 4p": {"electrons_per_atom": 2.6, "centre_eV": -3.45, "lower_mark_eV": -8.8, "upper_mark_eV": -0.9}}, "states_at_the_fermi_level_per_eV_per_atom": 0.44, "mean_states_per_eV_per_atom_in_ranges_from_the_fermi_level": {"−1.5 to 0 eV": 0.69, "−0.3 to 0 eV": 0.49, "0 to 0.3 eV": 0.5, "0 to 1.5 eV": 0.54}, "shares_at_the_fermi_level_percent": {"V 3d": 61, "Ge 4p": 33, "Ge 4s": 3, "the rest": 3}, "states_at_the_fermi_level_per_eV_per_atom_of_its_element": {"V 3d": 0.81, "Ge 4s": 0.02, "Ge 4p": 0.22}}, "ground_state": {"method": "r²SCAN", "program": "our DFT code", "energy_above_hull_meV_per_atom": 132, "magnetic_order": "ferromagnetic", "kind_of_order_is_decided_in_this_method": false}, "notes_on_the_results": {"notes": ["Within 1.5 eV of the Fermi level the density of states, per eV and atom and averaged over about 0.1 eV, is highest (1.04) at −1.20 eV. Within 1.5 eV of the Fermi level it is lowest (0.41) at +0.95 eV.", "The remaining notes are on the crystal's structure and ground state.", "Another structure of this formula, one from the Materials Project in space group P6_222, lies 37 meV per atom below the crystal.", "The magnetic order is undecided, since the lowest states are too close to rank with confidence. DFT often gives a metal weak moments that the real one lacks, so this one's may not be real."]}, "run_times": {"this_property": ["Our DFT code, r²SCAN single point with density of states (12 atoms, 9×9×9 k-mesh, 16×16×16 k-mesh for the density of states, spin-polarised): 2.3 min on 16 vCPUs (AMD EPYC)."]}}